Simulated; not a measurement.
{"formula": "Y2Sc4Te9", "space_group": "P-3c1", "property": "band gap under pressure", "method": {"name": "r²SCAN+rVV10, from cells of slightly less and more volume with the shape and atoms relaxed, at 0 K", "program": "dft", "known_error": "In our tests of r²SCAN on nine mostly stiff crystals without moments, the gap's dE/d ln V was on average 1.0 eV from the measured one and its dE/dP 7 meV per GPa, though a soft crystal's error per GPa can be many times that."}, "notes": ["The slopes leave out spin–orbit coupling, which can change them.", "The remaining notes are on the crystal's structure and ground state.", "Without spin–orbit coupling, a narrow gap in r²SCAN+rVV10 of a compound of Sb, Te, Hg or Tl can be too wide as well as too narrow.", "With spin–orbit coupling a gap in r²SCAN+rVV10 is usually too narrow, so it needn't be nearer the real one than the gap without."], "caution": "The crystal's structure or ground state is in some doubt; see the notes after the results.", "values": {"gap_slope_with_pressure_meV_per_GPa": -53.0, "gap_slope_with_log_volume_eV": 2.76, "least_direct_gap_slope_with_log_volume_eV": 2.46, "hydrostatic_bulk_modulus_GPa": 52.1}, "structure": {"cell": {"a": 7.372, "c": 20.285}, "sites": [["Y", "4c", 0, 0, 0.1568], ["Sc", "4d", "1/3", "2/3", 0.0065], ["Sc", "4d", "1/3", "2/3", 0.3267], ["Te", "6f", 0.3308, 0, 0.25], ["Te", "12g", 0.014, 0.361, 0.9178]], "relaxed_in": "r²SCAN+rVV10", "starting_structure": "a calculated one from the Alexandria database"}, "ground_state": {"method": "r²SCAN+rVV10", "program": "dft", "energy_above_hull_meV_per_atom": 52, "band_gap_eV": 0.91, "band_gap_with_spin_orbit_eV": 0.66, "magnetic_order": "none"}, "notes_on_the_results": {"notes": ["With 2% less and more volume (steps of 0.02 in ln V), and the shape and atoms relaxed, the pressure changes by +1.08 and −1.00 GPa, which is a bulk modulus of 52.1 GPa. Each 1% of volume changes a by 0.37% and c by 0.27%.", "The r²SCAN+rVV10 gap changes by −57 meV when squeezed and by +53 meV when stretched, so dE/d ln V is 2.76 eV and dE/dP is −53.0 meV per GPa.", "The least direct gap changes by −51 meV when squeezed and by +47 meV when stretched, so its dE/d ln V is 2.46 eV and its dE/dP is −47.2 meV per GPa.", "The remaining notes are on the crystal's structure and ground state.", "The ground state's band edges weren't searched for again with spin–orbit coupling, so its gap with that may be too wide."]}, "run_times": {"this_property": ["r²SCAN+rVV10 relaxation in a fixed cell, 5 runs (30 atoms, 50 k-points): from 30 s (3 steps) to 62 s (1 step) on 16 vCPUs (Intel Xeon), summing to 3.5 min.", "r²SCAN+rVV10 single point with band energies, 3 runs (30 atoms, 36 k-points, bands at 13 k-points): 15 s each on 16 vCPUs (Intel Xeon), summing to 45 s.", "Together these used 67 vCPU-minutes."]}}